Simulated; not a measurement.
{"formula": "SrZn2Ge2", "space_group": "I4/mmm", "property": "surface energy and work function", "of": {"face": "(1 0 1)", "terminations": ["Zn, with Ge at 0.52 Å beneath it as cut", "Sr, with Zn at 1.01 Å beneath it as cut"]}, "method": {"name": "r²SCAN on a slab", "program": "dft", "known_error": "In our r²SCAN tests, work functions were 0.2 eV too low on average and up to 0.7 (37 faces of 16 crystals), and five elements' mean surface energies within 21% of measurement; compounds' are untested."}, "notes": ["The surface stress is rough: in our test on one face of a metal, it went from 0.8 to 1.9 N/m with the mesh and the thickness.", "The cut breaks 16.0 Sr–Ge (3.35 Å), 16.0 Sr–Zn (3.42 Å) and 8.0 Zn–Ge (2.58 Å) bonds per nm², besides 8.0 Zn–Zn (3.11 Å) contacts, for the two new faces together.", "The slab's two sides differ, so its energy and stress are their means, and any pair of numbers is in the order of the terminations.", "The slab is bare and stoichiometric. A learned potential (PET-OMat) chose its cut and starting positions, from which r²SCAN relaxed it, with its middle held. A reconstruction may have been missed, and no other thickness was tried."], "structure": {"cell": {"a": 4.394, "c": 10.498}, "sites": [["Sr", "2a", 0, 0, 0], ["Zn", "4d", 0, 0.5, 0.25], ["Ge", "4e", 0, 0, 0.3794]], "relaxed_in": "r²SCAN", "starting_structure": "a calculated one from the Materials Project", "slab": {"atoms": 20, "thickness_A": 16.2, "surface_cell": {"a": 4.39, "b": 6.1, "gamma": 111.1}}}, "values": {"mean_surface_energy_J_per_m2": 0.89, "work_function_eV": [4.54, 2.26], "mean_tensile_surface_stress_averaged_over_directions_N_per_m": 1.3, "outer_atoms_move_out_from_slab_middle_A": [{"Zn": -0.21}, {"Sr": -0.2}]}, "ground_state": {"method": "r²SCAN", "program": "dft", "energy_above_hull_meV_per_atom": 0, "magnetic_order": "none"}, "notes_on_the_results": {"notes": ["Another cut of this face gives 0.83 J/m²."]}, "run_times": {"this_property": ["The learned potential PET-OMat, first guess at the structure, which DFT may not use (5 atoms): 9 s on 4 vCPUs (AMD EPYC).", "The learned potential PET-OMat, screening and relaxations of candidate slabs, 3 runs (at most 112 atoms): from 40 s (1 face) to 3.0 min (13 faces) on 16 vCPUs (AMD EPYC), summing to 4.4 min.", "r²SCAN relaxation in a fixed cell, 4 runs (cell with vacuum): from 43 s (30 atoms, 45 k-points, 4 steps) to 64 s (30 atoms, 45 k-points, 6 steps) on 16 vCPUs (AMD EPYC), summing to 3.4 min.", "r²SCAN single point, 6 runs: from 19 s (10 atoms, 1,183 k-points) to 63 s (20 atoms, 169 k-points, cell with vacuum) on 16 vCPUs (AMD EPYC), summing to 4.6 min.", "r²SCAN single point, 2 runs (5 atoms): 34 s (2,704 k-points) and 52 s (2,184 k-points) on 4 vCPUs (AMD EPYC).", "Together these used 3.4 vCPU-hours.", "These runs were for 4 cuts of its faces together."]}}